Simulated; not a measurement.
{"formula": "La6US12", "space_group": "R-3", "property": "relaxed structure and formation energy", "method": {"name": "r²SCAN+rVV10", "program": "dft", "known_error": "On compounds of Pa to Cm in our tests, with or without rVV10, it missed over 50 measured formation enthalpies by 0.07 to 0.08 eV per atom and 147 volumes by 2.2% on average. Its competing phases and elements may have used any of our builds. Put on one zero, their energies agreed within 0.13 meV per atom in nine of ten, but about one magnetic run in fifty ended in another state."}, "notes": ["A learned potential took the relaxation's first steps, and DFT finished it. No distortion of lower symmetry was looked for, except any that an order of spins or orbitals brings, so the crystal may be unstable against one.", "The values with spin–orbit coupling rest on a further run, with no atom moved. All the others leave it out. With Pa to Cm we haven't tested the coupling's effect on the formation energy against measurement, and it can differ much between functionals and between programs.", "The hull is built from a list of measured and predicted phases of these elements, in the same method. Most of those were relaxed by a learned potential and then loosely by DFT, which in a few left the potential's cell as it was.", "In our tests the cohesive energies of Th to Cm missed by up to 1 eV per atom.", "A label such as S1 counts that element's sites, in the structure's order.", "Our list of phases has no other structure of this formula, so none was compared.", "Uranium has no stable isotope, so this crystal is radioactive.", "With spin–orbit coupling a gap in r²SCAN+rVV10 is usually too narrow, so it needn't be nearer the real one than the gap without."], "caution": "Some of these results are doubtful; see the notes after them.", "values": {"formation_energy_eV_per_atom": -2.259, "energy_above_hull_meV_per_atom": 77, "cohesive_energy_eV_per_atom": 5.85, "band_gap_eV": 0.93, "gap_is_direct": false, "least_direct_gap_eV": 0.94, "density_g_per_cm3": 4.66, "volume_Å3_per_atom": 27.29, "magnetic_order": "none", "formation_energy_with_spin_orbit_eV_per_atom": -2.269, "band_gap_with_spin_orbit_eV": 0.78, "least_direct_gap_with_spin_orbit_eV": 0.79, "dimensions_of_bonding": 3, "is_polar": false, "nearest_neighbours_Å": {"U–S": 2.56, "La–S": 2.8}, "neighbours": {"La": "7 S at 2.80 to 3.21 Å", "U": "6 S at 2.56 Å [US₆ octahedron, angles 86 to 94°]", "S1": "4 La at 2.80 to 2.91 Å", "S2": "1 U at 2.56 Å and 3 La (1 at 2.98, 1 at 3.05 and 1 at 3.21 Å)"}, "lowest_mixture_of_other_formulas": [{"formula": "La2US5", "space_group": "Pnma", "share_of_atoms": 0.421, "formation_energy_eV_per_atom": -2.323, "structure_is_from": "the Materials Project"}, {"formula": "LaS2", "space_group": "Pnma", "share_of_atoms": 0.316, "formation_energy_eV_per_atom": -2.184, "structure_is_from": "the Materials Project"}, {"formula": "La2S3", "space_group": "Pnma", "share_of_atoms": 0.263, "formation_energy_eV_per_atom": -2.538, "structure_is_from": "the Materials Project"}], "energy_above_that_mixture_meV_per_atom": 77}, "structure": {"cell": {"a": 12.327, "c": 11.819}, "sites": [["La", "18f", 0.0466, 0.266, 0.6384], ["U", "3a", 0, 0, 0], ["S", "18f", 0.0338, 0.2212, 0.3985], ["S", "18f", 0.0531, 0.1958, 0.8847]], "relaxed_in": "r²SCAN+rVV10", "before_relaxation": {"source": "a calculated one from the Alexandria database", "space_group": "R-3", "cell": {"a": 12.369, "c": 11.9}, "sites": [["La", "18f", 0.0465, 0.2654, 0.6386], ["U", "3a", 0, 0, 0], ["S", "18f", 0.0341, 0.2224, 0.3996], ["S", "18f", 0.0519, 0.1963, 0.8858]]}}, "notes_on_the_results": {"notes": ["Through its 7 S, La shares edges with 8 La and 1 U, and corners with 2 La and 1 U. Through its 6 S, U shares edges with 6 La, and corners with 6 La.", "The formation energy is relative to double hcp La, α-U and orthorhombic S₈.", "The relaxed crystal is itself among the listed phases, one from Alexandria.", "No moments survive from a start with parallel spins.", "The band gap is indirect, from a point near k = (0.08, 0.38, 0.27) to the zone-boundary point k = (0, 1, 0.5). The least direct gap lies at a point near k = (0.08, 0.38, 0.27). Here k is in the reciprocal axes of the conventional cell.", "At its size, the gap in r²SCAN+rVV10 is typically 20 to 40% too narrow, by our tests, and can be under half the real one."]}, "run_times": {"relaxation_and_ground_state": ["The learned potential PET-OMat, first guess at the structure, which DFT may not use (19 atoms): 7 s on 4 vCPUs (Intel Xeon).", "r²SCAN+rVV10 single point, 3 runs (19 atoms): from 9 s (3×3×3 k-mesh, spin-polarised) to 12 s (128 k-points) on 16 vCPUs (AMD EPYC), summing to 32 s.", "r²SCAN+rVV10 single point (19 atoms, 3×3×3 k-mesh): 14 s on 4 vCPUs (AMD EPYC).", "r²SCAN+rVV10 relaxation, 2 runs (19 atoms): 27 s (54 k-points, 2 steps) and 47 s (3×3×3 k-mesh, 5 steps) on 16 vCPUs (AMD EPYC).", "r²SCAN+rVV10 single point with band energies, 2 runs (19 atoms, 54 k-points): 11 s (bands at 19 k-points) and 22 s (bands at 62 k-points) on 16 vCPUs.", "r²SCAN+rVV10+SOC single point with band energies, 2 runs (19 atoms, 3×3×3 k-mesh): 19 s (bands at 10 k-points) and 23 s (with a search for the band edges over many further k-points) on 16 vCPUs (AMD EPYC).", "Together these used 50 vCPU-minutes."]}}